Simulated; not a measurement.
{"what": "Modifying a surface, as before an etch: added HCl, on 4H-SiC(000-1), with one H on each top C atom", "coverage": "2 HCl molecules in the cell, which is 2.0 per nm², or 1/6 for each (1×1) cell of the unreconstructed face", "series": "The coverage changes, through 1, 2, 3, 4 and 6 in the cell.", "method": "Plane-wave PAW DFT in our DFT code, with a smooth cutoff centred on 570 eV, a Γ-centred 3×3 mesh, a dipole correction, and Gaussian smearing of 0.02 eV, extrapolated to zero. Slabs and gases were relaxed in r²SCAN+rVV10. RPBE, rev-vdW-DF2 and HSE06 are single points on the r²SCAN+rVV10 structures and lattice, and of those only rev-vdW-DF2 has dispersion. The cell keeps the untreated lattice, so a modified layer can be strained. Energies have no zero-point, thermal or spin–orbit terms, and none is a barrier. Each slab's energy had a search for lower electronic states, spin-polarised ones included (a lighter one in HSE06). Each gas is the lowest of a few shapes, in each functional's own lowest spin, which needn't be the measured ground state.", "starting_surface": "C₄₈H₂₄Si₄₈, over 98.3 Å². The slab was cut from the bulk crystal, with 4 bilayers and an H-capped back. The lowest bilayer and its H are held. It ends on a hexagonally stacked bilayer, which is one of this polytype's two sorts of terrace.", "search": "Basin hopping with short anneals, on the learned potentials PET-MAD-XS and PET-MAD-S (1.6), which have no spin, tried 5,931 structures, with the added atoms on the surface, in its bonds and beneath it. From the lowest, 200 more were tried on another learned potential. The lowest structures at a lower coverage (repeated at other sites), at a neighbouring coverage (after a further search) and with other added elements were also tried here, first on a learned potential. The surface's own atoms could move, but none was added or lost. A structure didn't count if a molecule had come off (but for a hydride that hydrogen bonds hold), if two like added atoms had bonded, if one lay among the held atoms, or if it stood over 6 Å above the starting top. DFT calculated 8 of them and relaxed 2, with PET-MAD-S choosing the optimiser's steps. The lowest in this cell needn't be the real surface's form, nor one that it can reach.", "known_errors": "This kind's check against measurements passed for structures, and missed for energies and levels. In r²SCAN+rVV10, 25 bond lengths of adatoms on metals, Si and Ge were off by a mean 1.3% (0.03 Å), and the commonest site was right in all 30 layers, though for I on Ni(100) the lowest structure was a rebuilt one, and not the measured overlayer. It overbound H, O, Cl and I on metals by a mean 12% of the bond to the free atom (0.41 eV in 14 cases, against a mark of 8%), and by 28% in the four with a halogen. On those 14, rev-vdW-DF2 erred by 12% and RPBE by 5%. They take the lowest calculated coverage, which can be below the measured one. In r²SCAN+rVV10, eight changes of a work function, ionisation energy or electron affinity were off by a mean 38% (0.51 eV, against a mark of 25%), and 11 of 12 measured signs were right. The largest error was 87% (2.6 eV), for O on diamond, where the search found a rebuilt layer that the real surface needn't have. No binding energy was checked on a semiconductor. Against nine measured enthalpies of reactions among main-group gases, the bare electronic energies were off by a mean 2% (0.16 eV) in r²SCAN+rVV10, 8% in RPBE, 5% in rev-vdW-DF2 and 2% in HSE06. Against four of tungsten's fluorides, which also lack spin–orbit coupling, r²SCAN+rVV10 overbound by a mean 7% (0.9 eV). Removal energies haven't been checked against measurements, and aren't etch rates. They can jump by several eV between coverages, with how well the hole heals. Of about 1,600 whose remaining atoms another calculation also reached, a fifth were over 10% lower with the rest in its lowest known form. RPBE's removal energies can be far below the others'. In one test each on Si, TiN and HfO₂, relaxing the slabs in RPBE at its own volume raised them by 1, 5 and 19% (up to 0.65 eV), which closed under a fifth of that difference. A second search, twice as hard and from another seed, ended over 0.05 eV a cell above or below the first in 3 of 78 plain overlayers, and in 33 of 76 rebuilt layers. Those 33 differed by a median 3% of the mean reaction energy (0.04 eV), and four by over 10%. On the same structures and one k-point, VASP differed from our DFT code by a mean 0.7% in both 173 reaction energies (0.01 eV) and 100 removal energies (0.03 eV). Lower structures can still have been missed. A rebuilt layer's shift of levels depends on the structure that its search ended in, which all the methods share. In 76 such layers a second search moved it by a mean 22% (0.24 eV) in r²SCAN+rVV10, and by up to 2 eV, with a change of sign. It moved 78 plain overlayers' shifts by a mean 4%, and seven of those by 0.05 to 0.5 eV.", "lowest_structure_in_r²SCAN+rVV10": "Back bonds broken in the cell: 2. Added atoms that lie beneath a neighbour: 0. Still whole: 0 of the 2 HCl.", "reaction_energies_eV (negative is downhill)": [{"reaction": "HCl(g) → HCl(surface, split or whole)", "mean_from_the_starting_surface": {"r²SCAN+rVV10": -0.48, "RPBE": -0.06, "rev-vdW-DF2": -0.41, "HSE06": -0.2}, "methods_on_its_sign": "they agree", "mean_from_1_to_2_in_the_cell": {"r²SCAN+rVV10": -0.42, "RPBE": 0.01, "rev-vdW-DF2": -0.35, "HSE06": -0.13}}], "taking_off_an_atom": {"about": "The energy to take one atom of the surface into the gas, alone or with ligands from within 5 Å. PET-MAD-S ranked up to 12 unlike atoms that have enough within that reach, mostly with only their own and the nearest others, and DFT relaxed what the easiest of those left behind. That had no further search, so each value is an upper bound on its reaction's energy in this cell. A lone atom was taken from a modified site. Bonds and moves are net changes, since a like atom can drop into the hole. Only these products were tried.", "from_this_surface": [{"leaves_as": "SiCl(g)", "its_unpaired_electrons_in_r²SCAN+rVV10": 1, "energy_eV": {"r²SCAN+rVV10": 8.83, "RPBE": 7.84, "rev-vdW-DF2": 8.73, "HSE06": 8.74}, "methods_on_the_sign": "they agree", "bonds_cut": {"C–Si": 3}, "its_ligands": "It had 1 of its 1 ligand already.", "atoms_tried": 3, "largest_move_of_the_rest_Å": 0.88}], "from_the_starting_surface": [{"leaves_as": "Si(g)", "its_unpaired_electrons_in_r²SCAN+rVV10": 2, "energy_eV": {"r²SCAN+rVV10": 12.43, "RPBE": 11.65, "rev-vdW-DF2": 12.36, "HSE06": 12.65}, "methods_on_the_sign": "they agree", "bonds_cut": {"C–Si": 4}, "atoms_tried": 1, "largest_move_of_the_rest_Å": 0.59, "with_the_rest_in_its_lowest_known_form": {"about": "Another calculation reached a lower structure of the remaining atoms, by taking SiH₄ off the surface with added H (4 in the cell). Getting there from this one may take several hops, which weren't calculated.", "energy_eV": {"r²SCAN+rVV10": 11.87, "RPBE": 10.19, "rev-vdW-DF2": 10.94, "HSE06": 11.71}}}]}, "the_modified_layer": {"about": "All in r²SCAN+rVV10, as means over each group. For the surface's own atoms, two numbers are the values before and after the modification. Bonds are judged by distance. A back bond joins two of the starting surface's atoms, other than H and terminal groups, and counts as broken once it's 25% longer or another atom has gone into it. ICOHP (more negative for a stronger covalent bond, and not a bond energy) and the bond order ICOBI come from our DFT code's own, still provisional projection, and compare only between bonds of the same elements. Bader's charges are left out where their basins are in doubt. Löwdin's depend on the projection, and show only trends.", "added_atoms": [{"atoms": "2 Cl, bonded to 1 Si", "height_over_those_Å": 2.11, "Bader_charge_e": -0.8, "Löwdin_charge_e": -0.32, "Cl–Si": {"length_Å": 2.113, "ICOHP_eV": -6.89, "ICOBI": 0.81}}, {"atoms": "2 H, bonded to 1 C", "height_over_those_Å": 1.09, "Bader_charge_e": -0.05, "Löwdin_charge_e": 0.15, "H–C": {"length_Å": 1.088, "ICOHP_eV": -9.04, "ICOBI": 0.87}}], "lowest_and_highest_added_atom_over_the_starting_top_Å": [-2.63, 1.6], "mean_distance_to_the_nearest_like_added_atom_Å": {"H": 5.32, "Cl": 5.33}, "the_surface's_atoms": [{"atoms": "2 C, bonded to 1 H of the added atoms", "rise_Å": -0.13, "Bader_charge_e": [-2.89, -2.15], "change_of_Löwdin_charge_e": 0.1, "back_bonds_an_atom": {"before": 4.0, "kept": 3.0, "broken": 1.0}, "kept_back_bonds": {"to": "Si", "length_Å": [1.884, 1.867], "ICOHP_eV": [-7.2, -7.36], "ICOBI": [0.825, 0.832]}}, {"atoms": "2 Si, bonded to 1 Cl of the added atoms", "rise_Å": 1.19, "Bader_charge_e": [2.91, 2.89], "change_of_Löwdin_charge_e": 0.0, "back_bonds_an_atom": {"before": 4.0, "kept": 3.0, "broken": 1.0}, "kept_back_bonds": {"to": "C", "length_Å": [1.873, 1.887], "ICOHP_eV": [-7.27, -7.27], "ICOBI": [0.843, 0.853]}}], "broken_back_bonds_in_the_cell": 2}, "levels_eV": {"about": "The edges are the highest filled and lowest empty levels on the mesh, from the vacuum over the top face. The whole slab's are often states of its untreated back, so the upper half's take only levels with a third or more of their weight above about the starting slab's middle, and can jump by 1 eV or more as a level crosses that share. They are a thin slab's, which may be surface states, and aren't the bulk's ionisation energy or electron affinity.", "edges": {"r²SCAN+rVV10": {"before": {"whole_slab": [-4.09, -1.16], "upper_half": [-4.09, -1.16]}, "after": {"whole_slab": [-5.42, -2.49], "upper_half": [-5.42, -2.49]}}, "HSE06": {"before": {"whole_slab": [-4.46, -0.96], "upper_half": [-4.46, -0.96]}, "after": {"whole_slab": [-5.82, -2.31], "upper_half": [-5.82, -2.31]}}}, "rise_of_the_vacuum_level_over_the_held_atoms'_potential": {"r²SCAN+rVV10": 1.31, "RPBE": 1.29, "rev-vdW-DF2": 1.27, "HSE06": 1.34}}, "other_structures": {"others_that_r²SCAN+rVV10_relaxed_to_within_0.01_to_0.2_eV_a_cell": 1, "some_with_other_sites_or_bonds (which needn't be the next lowest)": [{"r²SCAN+rVV10_energy_above_this_one_eV_a_cell": 0.1, "added_atoms": "1 Cl bonded to 1 H; 1 Cl bonded to 1 Si; 1 H bonded to 1 C; 1 H bonded to 1 Cl. Broken bonds of the surface's own: 1."}]}, "structure": {"about": "Relaxed in r²SCAN+rVV10, in Cartesian Å, and without its 60 deepest atoms.", "cell": [[10.652, 0.0, 0.0], [-5.326, 9.225, 0.0], [0.0, 0.0, 30.0]], "added": ["Cl 1.77 3.06 14.34", "Cl 4.43 7.67 14.34", "H 4.44 7.69 10.11", "H 1.78 3.08 10.11"], "others": ["H 0.25 0.43 12.83", "H 2.91 5.04 12.83", "H -0.51 3.08 12.81", "H 2.92 1.09 12.81", "H 5.58 5.71 12.81", "H 2.15 7.69 12.81", "H -2.66 7.68 12.74", "H 0.00 6.15 12.74", "H 5.32 3.07 12.74", "H 7.99 1.53 12.74", "H 5.33 0.00 12.74", "H -2.66 4.62 12.74", "Si 1.77 3.07 12.23", "Si 4.44 7.68 12.23", "C 0.03 0.05 11.82", "C 2.69 4.67 11.82", "C -0.07 3.07 11.81", "C 2.70 1.48 11.81", "C 5.36 6.09 11.81", "C 2.60 7.69 11.81", "C -2.66 7.69 11.64", "C 7.99 1.54 11.64", "C 0.00 6.15 11.64", "C 5.33 3.08 11.64", "C 5.33 0.00 11.63", "C -2.66 4.62 11.63", "Si -0.88 1.53 11.08", "Si 1.76 0.00 11.08", "Si 4.42 4.62 11.08", "Si 1.79 6.14 11.08", "Si 4.43 1.55 11.06", "Si 1.79 9.22 11.06", "Si 7.09 6.16 11.06", "Si -0.87 4.61 11.06", "Si -0.89 7.69 11.05", "Si 7.10 3.08 11.05", "C 1.77 0.01 9.18", "C 1.78 6.15 9.18", "C -0.88 1.54 9.18", "C 4.43 4.62 9.18", "C 4.43 1.54 9.16", "C 1.78 9.22 9.16", "C -0.88 4.61 9.16", "C 7.09 6.15 9.16", "C -0.89 7.68 9.16", "C 7.10 3.07 9.16", "C 1.78 3.08 9.02", "C 4.44 7.69 9.02", "Si -2.67 7.69 8.54", "Si 5.32 3.08 8.54", "Si 7.99 1.53 8.54", "Si 0.00 6.15 8.54", "Si 7.99 4.61 8.54", "Si 0.00 9.22 8.54", "Si 0.01 0.02 8.51", "Si 2.67 4.63 8.51", "Si 2.67 1.52 8.51", "Si 2.65 7.69 8.51", "Si -0.02 3.07 8.51", "Si 5.33 6.13 8.51"]}, "run_times": ["r²SCAN+rVV10 relaxation of the starting surface in our DFT code, with other functionals' single points (120 atoms): 1,054 s on 16 vCPUs (Intel Xeon).", "r²SCAN+rVV10 relaxations of a gas in our DFT code, with other functionals' single points, 3 runs (1 to 2 atoms): 291 to 470 s each on 8 vCPUs (AMD EPYC).", "relaxations with the treatment undone, on the learned potential PET-MAD-S (1.6): 37 s on 16 vCPUs (Intel Xeon 6975P-C).", "r²SCAN+rVV10 relaxations of the surfaces that products leave behind, in our DFT code, with other functionals' single points, 2 runs (119 to 122 atoms): 2,408 to 2,658 s each on 16 vCPUs (Intel Xeon).", "HSE06 single points in our DFT code, from r²SCAN+rVV10's states, 2 runs (120 to 124 atoms): 54 to 58 s each on one H100.", "basin hopping on the learned potentials PET-MAD-XS and PET-MAD-S (1.6), 3 runs (124 atoms): 1,070 to 1,308 s each on 16 vCPUs (AMD EPYC, Intel Xeon).", "random changes to structures, with no calculation: 10 s on 4 vCPUs (Intel Xeon).", "relaxations with a learned potential, and not DFT, 4 runs (124 atoms): 1 to 20 s each on one shared H100.", "r²SCAN+rVV10 relaxations of a coverage's candidates in our DFT code, with other functionals' single points (124 atoms): 2,130 s on 16 vCPUs (Intel Xeon).", "a look for atoms to remove, on the learned potential PET-MAD-S (1.6): 31 s on 16 vCPUs (AMD EPYC)."]}